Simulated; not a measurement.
{"property": "XPS core-level shifts at a defect", "host": "hafnon, HfSiO₄", "formula": "HfSiO4", "space_group": "I4_1/amd", "defect": "N on a site of O next to Ti on a site of Hf", "symbol": "N_O–Ti_Hf(-1)", "charge": -1, "series": ["Core-level shifts of N in hafnon, HfSiO₄", "Core-level shifts of Ti in hafnon, HfSiO₄", "Core-level shifts of the host's atoms around a guest on a site of O next to Ti on a site of Hf in hafnon, HfSiO₄"], "method": "Every value is calculated by DFT, and not measured, in the plane-wave PAW program VASP 6.6.1. The cell has 180 sites, on a lattice from r²SCAN in our DFT code, with one mean-value k-point, a cutoff of 410 eV and the PAW files Hf_sv_GW, N, O, Si_GW and Ti_sv. The start is the lowest state of this charge in an earlier search of many sites, shapes and spins, in r²SCAN and HSE06. Its relaxation is in the meta-GGA r²SCAN, as a closed shell. That state's bonds, charges and core levels are used to choose at most three atoms, within 5.5 Å of the defect. On that structure, r²SCAN, the screened hybrid HSE06 and the GGA PBEsol give each one's binding energy as the difference of two total energies (ΔSCF), without and with a whole core hole. Its electron leaves the cell, the valence electrons relax, and the atoms and the other core electrons are held. The hole has no spin, and there is no spin–orbit coupling. Such an energy holds a constant of the PAW file, so only its shift is given, from a reference in the same supercell. Our own code aligns each cell with the perfect one by its far atoms' core levels, and takes out the potential of a charged defect's images, as Kumagai and Oba's point charges (Phys. Rev. B 89, 195205) in the crystal's calculated static permittivity. Bader charges are from critic2, with the smooth valence density summed in the whole density's basins, so they can differ from all-electron ones. The warm-ups start from neutral atoms' density, which in a charged cell draws a harmless warning from VASP's mixer (BRMIX).", "definitions": "A positive shift is to a higher binding energy. It's that between two peaks of one sample, with one Fermi level, in the limit of few defects. A defect that moves the Fermi level also moves all the peaks together, which isn't counted. A charged defect's own potential is counted, with no screening by free carriers or by a nearby defect of the other sign. The initial-state part is from the Kohn–Sham core level in the ground state, and the screening part is the rest, which is negative where the electrons screen the hole better than at the reference. The final state is the one that an SCF with a closed shell reached, and there are no satellites, widths or intensities. Few atoms lie beside a dilute defect, so a shift doesn't show that its peak could be seen. A small v is a vacancy.", "lab_check": "This method missed its lab check, whose mark was a mean miss of 25%. On 36 shifts of a host's atom with one or two known bonds changed, r²SCAN's mean miss was 0.63 eV, or 56% of the measured shifts' mean size (59% in HSE06 and 52% in PBEsol). Of the 34 that were measured at 0.3 eV or more, it gave 33 the right sign and 1 almost no shift, but it gave the smaller shift of Si–H in silicon the wrong sign. All are lines of O, C, Si, Ge or As, so no metal's line was checked, and none was measured at a lone defect in a bulk crystal. They are of the same bond at a surface, at an interface or in a film, where its strain, screening and charge differ. Our shift was too large in 13 of the 14 where our defect was charged (mostly O–H), and too small in 15 of the 22 where it was neutral. On 6 shifts between two forms of a guest, mostly in heavily doped or implanted samples, r²SCAN's mean miss was 2.55 eV (89%), with every sign right. Most of that miss is from two shifts in SiO₂ between forms of opposite charge, which it made about 2.5 times too large.", "known_error": "In our tests in r²SCAN, a cell about twice as large moved 35 shifts at 16 charged defects by a mean 0.02 eV (1.5% of their mean size) and at most 0.08, and 12 shifts at 6 neutral ones by a mean 0.04 eV (6%) and at most 0.15, at a deep defect in silicon. A cutoff of 600 eV with harder PAW files for the light elements moved 20 shifts by a mean 0.01 eV (0.7%). Like atoms' core levels in the perfect cells differ by up to 0.04 eV, and mostly by under 0.01, so a shift of under 0.1 eV means little. Searching 61 defects again, with three times the random moves, found a lower state at 7 of their 183 stable charges (4%).", "notes": ["In our tests on a few gas molecules, this PAW file for Hf, with its frozen core, made Hf 4f shifts from the HfO₂ molecule's line about 0.3 eV (19%) larger than all-electron ΔSCF's in PySCF."], "lines": [{"line": "N 1s", "atom": "N1", "which": "the defect's own N", "neighbours_in_r²SCAN": "1 Si at 1.68 Å, 1 Ti at 1.83 Å and 1 Hf at 2.25 Å", "Bader_charge_in_r²SCAN_e": -1.69, "against": "the line of N_O(-1) in the same crystal", "shift_eV": {"r²SCAN": 0.74, "HSE06": 0.78, "PBEsol": 0.69}, "agreement_between_methods": "The three methods agree on the sign. They span 0.09 eV, or 12% of their mean size.", "parts_in_r²SCAN_eV": {"initial_state": 1.03, "screening": -0.29}, "alignment_and_images_included_in_r²SCAN_eV": -0.03, "reference_sites_in_r²SCAN": [{"neighbours": "1 Si at 1.64 Å and 2 Hf at 2.02 to 2.14 Å", "Bader_charge_e": -1.89}]}, {"line": "Ti 2p", "atom": "Ti2", "which": "the defect's own Ti", "neighbours_in_r²SCAN": "1 N at 1.83 Å and 7 O at 2.08 to 2.49 Å", "Bader_charge_in_r²SCAN_e": 2.28, "against": "the line of Ti_Hf(0) in the same crystal", "shift_eV": {"r²SCAN": -1.45, "HSE06": -1.65, "PBEsol": -1.36}, "agreement_between_methods": "The three methods agree on the sign. They span 0.29 eV, or 20% of their mean size.", "parts_in_r²SCAN_eV": {"initial_state": -1.64, "screening": 0.19}, "alignment_and_images_included_in_r²SCAN_eV": -0.26, "reference_sites_in_r²SCAN": [{"neighbours": "8 O at 2.04 to 2.23 Å", "Bader_charge_e": 2.4}]}, {"line": "Hf 4f", "atom": "Hf7", "which": "the Hf whose bonds the defect changes most, or one of several such, which is on or near a site of its own, 2.2 Å from the nearest part of the defect", "neighbours_in_r²SCAN": "7 O at 2.10 to 2.30 Å and 1 N at 2.25 Å", "Bader_charge_in_r²SCAN_e": 2.7, "against": "the line of Hf in the perfect crystal", "shift_eV": {"r²SCAN": -0.61, "HSE06": -0.62, "PBEsol": -0.58}, "agreement_between_methods": "The three methods agree on the sign. They span 0.04 eV, or 7% of their mean size.", "parts_in_r²SCAN_eV": {"initial_state": -0.5, "screening": -0.11}, "alignment_and_images_included_in_r²SCAN_eV": -0.29, "reference_sites_in_r²SCAN": [{"neighbours": "8 O at 2.12 to 2.26 Å", "Bader_charge_e": 2.74}]}], "structure_in_r²SCAN": {"shape": "One N lies on a 3-fold site of O, with 1 Si at 1.68 Å, 1 Ti at 1.83 Å and 1 Hf at 2.25 Å. One Ti lies on an 8-fold site of Hf, with 1 N at 1.83 Å and 7 O at 2.08 to 2.49 Å. Those two atoms are 1.83 Å apart.", "largest_force_eV_per_Å": 0.03, "triplet_above_the_closed_shell_at_this_structure_and_k_point_eV": 3.12, "nearest_and_most_shifted_atoms": {"columns": "atom, x, y and z (Å from the defect's middle), Bader charge (e), and initial-state shift (eV; Hf 4f, N 1s, O 1s, Si 2p and Ti 2p) from its own site in the perfect crystal, or for one of the defect's own atoms from its reference", "rows": ["N1 0.000 -0.892 -0.191 -1.69 +1.03", "Ti2 0.000 0.893 0.191 +2.28 -1.64", "Si3 0.000 -2.164 -1.286 +3.15 -0.63", "O4 2.023 1.076 0.622 -1.46 -0.38", "O5 -2.024 1.078 0.621 -1.46 -0.38", "O6 0.000 -0.105 2.154 -1.46 -0.41", "Hf7 0.000 -2.145 1.673 +2.70 -0.50", "O8 0.001 3.116 -0.185 -1.48 -0.79", "O9 1.225 1.093 -1.713 -1.46 -0.46", "O10 -1.225 1.093 -1.713 -1.46 -0.46", "O11 0.000 2.355 2.201 -1.48 -0.76", "O12 0.001 -3.406 -0.222 -1.48 -0.36", "O13 1.213 -2.219 -2.383 -1.48 -0.33", "O14 -1.215 -2.219 -2.382 -1.48 -0.33", "O15 -2.088 -2.218 1.302 -1.48 -0.29", "O16 2.089 -2.219 1.303 -1.48 -0.29", "Si17 0.000 1.116 3.210 +3.19 -0.51", "Hf18 0.000 4.326 1.678 +2.73 -0.46"]}, "references": {"N_O(-1)": "One N lies on a 3-fold site of O, with 1 Si at 1.64 Å and 2 Hf at 2.02 to 2.14 Å.", "Ti_Hf(0)": "One Ti lies on an 8-fold site of Hf, with 8 O at 2.04 to 2.23 Å."}, "primitive_cell_Å": ["3.2906 3.2906 2.9854", "-3.2906 -3.2906 2.9854", "3.2906 -3.2906 -2.9854"], "supercell_matrix": [[3, 1, 1], [-1, 0, 2], [-2, -3, -2]], "nearest_image_Å": 13.7}, "run_times": ["r²SCAN relaxation in VASP, with core levels and a triplet's single point, 3 runs (180 atoms): 1,528 to 2,265 s each on 16 vCPUs (AMD EPYC, Intel Xeon).", "r²SCAN relaxation of the perfect cell in VASP, with core levels (180 atoms): 632 s on 16 vCPUs (AMD EPYC).", "r²SCAN single point in VASP, and its Bader charges in critic2, 4 runs (180 atoms): 389 to 599 s each on 16 vCPUs (AMD EPYC, Intel Xeon).", "r²SCAN single points without a core hole and with each, in VASP, from a semilocal warm-up, 5 runs (180 atoms): 564 to 2,341 s each on 16 vCPUs (AMD EPYC).", "HSE06 single point without a core hole, in VASP, from a semilocal warm-up, 4 runs (180 atoms): 2,221 to 2,889 s each on 16 vCPUs (AMD EPYC, Intel Xeon).", "HSE06 single point with a core hole, in VASP, from a semilocal warm-up, 7 runs (180 atoms): 2,060 to 17,785 s each on 16 vCPUs (AMD EPYC, Intel Xeon).", "PBEsol single points without a core hole and with each, in VASP, from a semilocal warm-up, 5 runs (180 atoms): 298 to 1,326 s each on 16 vCPUs (AMD EPYC).", "PBEsol single point without a core hole, in VASP, from a semilocal warm-up (180 atoms): 259 s on 16 vCPUs (AMD EPYC)."]}